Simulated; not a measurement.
{"material": "monolayer SnS on NbN(100)", "family": "contacts to monolayer semiconductors", "design": {"channel": "SnS", "contact": "NbN", "face": null}, "method": "r²SCAN+rVV10 with PAW at 420 eV and 0.1 eV of Gaussian smearing relaxes one sheet on a slab at least 6.5 Å thick, from a structure that the learned potential PET-MAD has chosen and relaxed. A metal's values are the mean of two thicknesses. The free sheet's band edges are HSE06's, with spin–orbit shifts from r²SCAN in VASP.", "check_against_measurements": {"summary": "Against published spectra of 18 monolayers on clean conductors (such as those of Bruix et al.), hole barriers were 0.20 eV off (root mean square, and 0.64 at worst), and the change from one channel to another 0.13 eV off, while three monolayer transistors' electron barriers (Xing et al. and Liu et al.) were 0.16 to 0.63 eV under the calculated ones. The change from one contact to another is much less sure: in those spectra it was 0.23 eV off, no better than predicting no change (0.20), and in devices, mostly of thicker flakes that were calculated as one sheet, it was 0.34 eV off against 0.42, a gain that rests on one laboratory's series, with only 5 of 14 large calculated changes measured at half their size or more. One more measured contact gave no result, as its relaxation didn't settle. A later comparison, with one spectrum each of MoSSe, WSSe, PtTe₂, phosphorene, arsenene and PbI₂ (such as that of Sakano et al.), was worse: their hole barriers were 0.38 eV off (0.73 for phosphorene), and a change of channel 0.41 eV, against 0.73 for predicting none. Beyond those, only the dichalcogenides of Mo and W, PtSe₂, InSe and GaSe were compared. The other properties, the metallic compounds and most of the other contacts weren't.", "properties": {"electron barrier": {"bar": "missed, with an error of 0.23 eV in a change of contact in spectra, against 0.20 for predicting no change, though it met the bar in devices and, over all the spectra, for a change of channel", "least_change_taken_as_resolved": "0.45 eV"}, "hole barrier": {"bar": "missed, with an error of 0.23 eV in a change of contact in spectra, against 0.20 for predicting no change, though it met the bar in devices and, over all the spectra, for a change of channel", "least_change_taken_as_resolved": "0.45 eV"}}, "failed": {"a barrier's change between two contacts, against spectra": "an error in a change of 0.23 eV, against a bar of 0.40 and 0.20 for predicting no change, though it beat that against devices"}}, "no_result": "The atoms were still rearranging after 58 steps of relaxation.", "run_times": ["starting structure from the learned potential PET-MAD, 2 runs (132 to 158 atoms): 87 to 181 s each on 16 vCPUs (AMD EPYC).", "r²SCAN+rVV10 relaxation in our DFT code, 4 runs (132 to 158 atoms): 1,343 to 3,873 s each on 60 vCPUs (AMD EPYC, Intel Xeon).", "r²SCAN+rVV10 single point in our DFT code (132 atoms): 117 s on 60 vCPUs (AMD EPYC).", "r²SCAN+rVV10 single points on the whole and its two parts in our DFT code (132 atoms): 173 s on 60 vCPUs (Intel Xeon)."]}